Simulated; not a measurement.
{"material": "Sn(100) on Sc₂Si₂O₇(111) (thortveitite structure)", "family": "metal films on oxides and halides", "design": {"metal": "Sn(100)", "substrate": "Sc2Si2O7(111)"}, "interface": "Sn(100) on Sc₂Si₂O₇(111) (thortveitite structure)", "metal_structure": "β-tin", "model": "A clean film on a clean face, at 0 K. It is strained to a common cell with at least six of its atoms to a layer, and never to a smaller one or a multiple of that, even where the two lattices match, so it usually meets the face at many different sites. The work of adhesion is the work to part them, or twice the metal's surface energy if that is less. The contact angle follows from it by the Young–Dupré equation.", "method": "r²SCAN+rVV10 with PAW at 450 eV, in the DFT code. The learned potential PET-MAD searched for the face's reconstruction and the film's placing, and DFT relaxed the lowest that it found, with the ceramic's lower half held and the film's outer layers rigid. There is no dipole correction. Each material's crystal and surface energy, and an insulator's band edges, were calculated once beforehand, and aren't among this design's timed runs.", "check_against_measurements": {"summary": "The work of adhesion was compared with published wetting, mostly read at second hand (Harding 1970, Ogino 1973, Li 1992, Gladkikh 2015, and others). Nearly all is of liquid drops, whose works were divided by 0.78, the median ratio of the liquids' measured tensions to the calculated surface energies. On 46 pairs, changes were 0.73 J/m² off, against 0.84 for predicting none, but changes of substrate alone were no better than predicting none, and Fe, Co and Ni on silica came out about 1 J/m² too low. So the least change is supported only for a change of metal. A single contact angle, fitted to all pairs, does better, at 0.60. Pairs that reacted in the laboratory were left out, though some are allowed here, such as Ti on MgO. The angle was not scored, and the height and the barrier are unchecked. Three pairs that were found later, on Y₂O₃ and BaTiO₃, were missed by 0.4 to 0.6 J/m², and leave those figures nearly as they are. Only 16 of the listed crystals were compared, so the rest are unchecked, as are films of Sb, Bi and compounds.", "properties": {"work of adhesion": {"bar": "missed, with an error in a change of 0.73 J/m² where at most 0.45 was allowed, and 73% of signs right where 80% were needed", "least_change_taken_as_resolved": "0.8 J/m²"}}, "failed": {"a work of adhesion's change between two substrates": "an error in a change of 0.68 J/m², against a bar of 0.45 and 0.60 for predicting no change"}}, "known_limit": "The work to part is the strained film's, while the metal's surface energy is the unstrained one. The contact angle, the cap on the work of adhesion and any interface energy therefore mix the two, and may be biased where the strain changes the film's area by over 5%, as it does in this cell. The size of that bias wasn't calculated.", "work_of_adhesion_J_per_m2": 0.41, "work_to_part_J_per_m2": 0.41, "work_to_part_before_sides_relax_J_per_m2": 0.49, "work_to_part_by_PET_MAD_J_per_m2": 0.16, "given_back_as_sides_relax_J_per_m2": {"film": 0.04, "ceramic": 0.04}, "contact_angle_degrees": 108, "metal_surface_energy_J_per_m2": 0.59, "ceramic_surface_energy_mean_of_both_faces_J_per_m2": 1.45, "first_layer_above_highest_ceramic_atom_angstrom": 2.56, "first_layer_to_nearest_ceramic_atom": {"Sn–O": {"least_angstrom": 2.48, "mean_angstrom": 3.21, "film_atoms": 12, "film_atoms_near_the_least": 3, "near_means_within_angstrom": 0.35}, "Sn–Sc": {"least_angstrom": 3.18, "mean_angstrom": 4.01, "film_atoms": 12, "film_atoms_near_the_least": 4, "near_means_within_angstrom": 0.35}, "Sn–Si": {"least_angstrom": 3.49, "mean_angstrom": 4.08, "film_atoms": 12, "film_atoms_near_the_least": 3, "near_means_within_angstrom": 0.35}}, "in_the_top_angstrom_of_a_cell_of_the_bare_face": "4 O, 1 Sc and 1 Si", "area_angstrom2": 120.5, "film_principal_strains": [0.0678, 0.0162], "angle_as_laid_between_film_shortest_in_plane_bond_and_face_shortest_repeat_degrees": 22.7, "k_mesh": [3, 2, 1], "electron_barrier_with_HSE06_edges_eV": 2.21, "ceramic_HSE06_gap_on_its_mesh_eV": 6.42, "barrier_range_over_the_middle_atoms_eV": 0.5, "barrier_definition": "The bulk's HSE06 conduction edge, lined up on the electrostatic potential at the slab's middle atoms, less the slab's r²SCAN+rVV10 Fermi level. The range is the span of those atoms' line-ups. That span is between single sites of a thin, relaxed slab, and isn't the mean's error. In 173 test designs the innermost atoms alone moved the mean by at most about 0.25 eV.", "bulk_HSE06_and_r2SCAN_edges_seconds_on_16_CPUs": 15, "crystals": ["Sc₂Si₂O₇ is indexed in C2/m, with a = 6.503 Å, b = 8.477 Å, c = 4.677 Å, β = 102.8°, as DFT relaxed it. It started from the Crystallography Open Database's entry 1528085, which PET-MAD relaxed first."], "structure_relaxed_by_PET_MAD": {"cell_angstrom": [[-6.097, 7.52, 0.0], [-9.928, -7.52, 0.0], [0.0, 0.0, 30.505]], "elements": ["O", "O", "O", "O", "O", "O", "Sc", "Sc", "Sc", "Si", "Si", "Si", "O", "O", "O", "O", "O", "O", "O", "O", "O", "Si", "Si", "Si", "Sc", "Sc", "Sc", "O", "O", "O", "O", "O", "O", "O", "O", "O", "O", "O", "O", "Sc", "Sc", "Sc", "Si", "Si", "Si", "O", "O", "O", "O", "O", "O", "O", "O", "O", "Si", "Si", "Si", "Sc", "Sc", "Sc", "O", "O", "O", "O", "O", "O", "O", "O", "O", "O", "O", "O", "Sc", "Sc", "Sc", "Si", "Si", "Si", "O", "O", "O", "O", "O", "O", "O", "O", "O", "Si", "Si", "Si", "Sc", "Sc", "Sc", "O", "O", "O", "O", "O", "O", "Sn", "Sn", "Sn", "Sn", "Sn", "Sn", "Sn", "Sn", "Sn", "Sn", "Sn", "Sn", "Sn", "Sn", "Sn", "Sn", "Sn", "Sn", "Sn", "Sn", "Sn", "Sn", "Sn", "Sn", "Sn", "Sn", "Sn", "Sn", "Sn", "Sn", "Sn", "Sn", "Sn", "Sn", "Sn", "Sn", "Sn", "Sn", "Sn", "Sn", "Sn", "Sn", "Sn", "Sn", "Sn", "Sn", "Sn", "Sn"], "positions_angstrom": [[-3.513, -0.496, 5.5], [-14.197, -0.496, 5.5], [-8.855, -0.496, 5.5], [-10.452, 3.63, 5.749], [-5.11, 3.63, 5.749], [-9.697, -3.891, 5.749], [-9.013, 4.913, 6.073], [-13.599, -2.607, 6.073], [-8.257, -2.607, 6.073], [-7.715, 0.264, 6.412], [-2.373, 0.264, 6.412], [-13.056, 0.264, 6.412], [-1.47, -1.066, 6.745], [-12.153, -1.066, 6.745], [-6.812, -1.066, 6.745], [-6.438, 1.321, 6.229], [-1.096, 1.321, 6.229], [-11.78, 1.321, 6.229], [-7.658, 3.629, 6.473], [-12.245, -3.892, 6.473], [-6.903, -3.892, 6.473], [-6.226, 2.968, 6.692], [-10.813, -4.553, 6.692], [-11.568, 2.968, 6.692], [-4.993, -0.371, 7.118], [-15.677, -0.371, 7.118], [-10.335, -0.371, 7.118], [-8.723, 0.955, 7.489], [-3.381, 0.955, 7.489], [-14.065, 0.955, 7.489], [-3.895, -1.973, 7.778], [-4.65, 5.547, 7.778], [-9.237, -1.973, 7.778], [-11.082, 2.961, 8.274], [-5.74, 2.961, 8.274], [-10.326, -4.559, 8.274], [-5.489, 0.275, 9.023], [-10.076, -7.245, 9.023], [-10.831, 0.275, 9.023], [-9.435, 1.953, 9.075], [-4.093, 1.953, 9.075], [-8.679, -5.568, 9.075], [-3.273, -2.258, 9.255], [-13.957, -2.258, 9.255], [-8.615, -2.258, 9.255], [-8.478, 3.898, 9.331], [-13.065, -3.622, 9.331], [-7.723, -3.622, 9.331], [-2.327, -1.025, 9.672], [-13.011, -1.025, 9.672], [-7.669, -1.025, 9.672], [-7.598, 1.534, 10.102], [-2.248, 1.538, 10.089], [-12.938, 1.539, 10.091], [-6.699, 0.18, 10.091], [-1.359, 0.183, 10.092], [-12.045, 0.184, 10.092], [-6.678, 3.417, 10.119], [-11.27, -4.094, 10.114], [-5.921, -4.093, 10.126], [-4.543, -2.414, 10.281], [-5.311, 5.11, 10.269], [-9.894, -2.414, 10.272], [-10.375, 2.425, 11.074], [-4.998, 2.433, 10.997], [-9.614, -5.093, 11.041], [-0.756, -0.14, 11.589], [-11.445, -0.144, 11.587], [-6.085, -0.16, 11.568], [-7.386, 4.385, 11.803], [-11.956, -3.141, 11.801], [-6.618, -3.132, 11.804], [-5.023, -1.784, 12.173], [-5.783, 5.72, 12.157], [-10.367, -1.785, 12.16], [-9.934, 2.421, 12.659], [-4.59, 2.416, 12.596], [-9.154, -5.072, 12.61], [-8.582, 1.672, 12.997], [-3.192, 1.709, 12.906], [-7.792, -5.823, 12.923], [-9.678, 4.047, 13.112], [-4.341, 4.047, 13.06], [-8.916, -3.456, 13.076], [-3.174, -1.107, 12.589], [-13.87, -1.112, 12.534], [-8.533, -1.093, 12.524], [-8.38, 5.065, 12.892], [-12.974, -2.455, 12.862], [-7.628, -2.418, 12.857], [-7.147, 0.447, 13.286], [-1.847, 0.442, 13.281], [-12.555, 0.397, 13.286], [-5.762, 1.828, 13.508], [-10.302, -5.636, 13.639], [-11.112, 1.841, 13.65], [-7.223, 5.791, 13.821], [-11.849, -1.724, 13.815], [-6.498, -1.684, 13.796], [-6.661, 1.039, 16.557], [-11.52, -2.867, 16.597], [-4.757, -1.534, 16.585], [-9.88, -5.336, 15.882], [-8.658, 3.552, 16.578], [-13.898, 0.032, 16.361], [-9.33, -0.702, 16.543], [-4.284, 3.007, 16.532], [-7.117, -3.523, 16.591], [-2.362, 0.368, 16.551], [-11.106, 1.813, 15.979], [-6.29, 5.466, 16.414], [-10.33, 0.57, 19.16], [-5.333, 4.303, 19.189], [-8.251, -1.969, 19.19], [-3.288, 1.8, 19.173], [-6.157, -4.546, 19.244], [-1.235, -0.737, 19.15], [-7.634, 2.17, 19.198], [-12.629, -1.532, 19.212], [-5.601, -0.319, 19.226], [-10.492, -4.166, 19.224], [-9.654, 4.692, 19.21], [-14.636, 0.98, 19.086], [-6.944, 1.338, 22.072], [-11.909, -2.422, 22.072], [-4.912, -1.169, 22.072], [-9.876, -4.929, 22.072], [-8.977, 3.844, 22.072], [-13.941, 0.084, 22.072], [-8.918, -1.169, 22.072], [-3.954, 2.591, 22.072], [-6.886, -3.676, 22.072], [-1.922, 0.084, 22.072], [-10.951, 1.338, 22.072], [-5.987, 5.098, 22.072], [-10.443, 0.711, 25.006], [-5.479, 4.471, 25.006], [-8.41, -1.796, 25.006], [-3.446, 1.964, 25.006], [-6.378, -4.302, 25.006], [-1.414, -0.542, 25.006], [-7.453, 1.964, 25.006], [-12.417, -1.796, 25.006], [-5.42, -0.542, 25.006], [-10.384, -4.303, 25.006], [-9.485, 4.471, 25.006], [-14.449, 0.711, 25.006]]}, "structure_relaxed_by_DFT": {"cell_angstrom": [[-6.097, 7.52, 0.0], [-9.928, -7.52, 0.0], [0.0, 0.0, 30.505]], "elements": ["O", "O", "O", "O", "O", "O", "Sc", "Sc", "Sc", "Si", "Si", "Si", "O", "O", "O", "O", "O", "O", "O", "O", "O", "Si", "Si", "Si", "Sc", "Sc", "Sc", "O", "O", "O", "O", "O", "O", "O", "O", "O", "O", "O", "O", "Sc", "Sc", "Sc", "Si", "Si", "Si", "O", "O", "O", "O", "O", "O", "O", "O", "O", "Si", "Si", "Si", "Sc", "Sc", "Sc", "O", "O", "O", "O", "O", "O", "O", "O", "O", "O", "O", "O", "Sc", "Sc", "Sc", "Si", "Si", "Si", "O", "O", "O", "O", "O", "O", "O", "O", "O", "Si", "Si", "Si", "Sc", "Sc", "Sc", "O", "O", "O", "O", "O", "O", "Sn", "Sn", "Sn", "Sn", "Sn", "Sn", "Sn", "Sn", "Sn", "Sn", "Sn", "Sn", "Sn", "Sn", "Sn", "Sn", "Sn", "Sn", "Sn", "Sn", "Sn", "Sn", "Sn", "Sn", "Sn", "Sn", "Sn", "Sn", "Sn", "Sn", "Sn", "Sn", "Sn", "Sn", "Sn", "Sn", "Sn", "Sn", "Sn", "Sn", "Sn", "Sn", "Sn", "Sn", "Sn", "Sn", "Sn", "Sn"], "positions_angstrom": [[-3.513, -0.496, 5.5], [-14.197, -0.496, 5.5], [-8.855, -0.496, 5.5], [-10.452, 3.63, 5.749], [-5.11, 3.63, 5.749], [-9.697, -3.891, 5.749], [-9.013, 4.913, 6.073], [-13.599, -2.607, 6.073], [-8.257, -2.607, 6.073], [-7.715, 0.264, 6.412], [-2.373, 0.264, 6.412], [-13.056, 0.264, 6.412], [-1.47, -1.066, 6.745], [-12.153, -1.066, 6.745], [-6.812, -1.066, 6.745], [-6.438, 1.321, 6.229], [-1.096, 1.321, 6.229], [-11.78, 1.321, 6.229], [-7.658, 3.629, 6.473], [-12.245, -3.892, 6.473], [-6.903, -3.892, 6.473], [-6.226, 2.968, 6.692], [-10.813, -4.553, 6.692], [-11.568, 2.968, 6.692], [-4.993, -0.371, 7.118], [-15.677, -0.371, 7.118], [-10.335, -0.371, 7.118], [-8.723, 0.955, 7.489], [-3.381, 0.955, 7.489], [-14.065, 0.955, 7.489], [-3.895, -1.973, 7.778], [-4.65, 5.547, 7.778], [-9.237, -1.973, 7.778], [-11.082, 2.961, 8.274], [-5.74, 2.961, 8.274], [-10.326, -4.559, 8.274], [-5.489, 0.275, 9.023], [-10.076, -7.245, 9.023], [-10.831, 0.275, 9.023], [-9.435, 1.953, 9.075], [-4.093, 1.953, 9.075], [-8.679, -5.568, 9.075], [-3.273, -2.258, 9.255], [-13.957, -2.258, 9.255], [-8.615, -2.258, 9.255], [-8.478, 3.898, 9.331], [-13.065, -3.622, 9.331], [-7.723, -3.622, 9.331], [-2.327, -1.025, 9.672], [-13.011, -1.025, 9.672], [-7.669, -1.025, 9.672], [-7.591, 1.54, 10.067], [-2.246, 1.543, 10.057], [-12.932, 1.54, 10.059], [-6.701, 0.182, 10.099], [-1.361, 0.185, 10.097], [-12.043, 0.182, 10.102], [-6.674, 3.426, 10.139], [-11.263, -4.088, 10.135], [-5.916, -4.093, 10.145], [-4.553, -2.408, 10.264], [-5.316, 5.116, 10.257], [-9.899, -2.406, 10.262], [-10.358, 2.42, 11.016], [-4.993, 2.43, 10.97], [-9.606, -5.095, 11.006], [-0.752, -0.132, 11.579], [-11.441, -0.147, 11.582], [-6.086, -0.149, 11.566], [-7.369, 4.398, 11.789], [-11.946, -3.127, 11.786], [-6.604, -3.127, 11.792], [-5.012, -1.768, 12.18], [-5.77, 5.747, 12.168], [-10.355, -1.77, 12.179], [-9.922, 2.401, 12.609], [-4.571, 2.406, 12.565], [-9.142, -5.097, 12.582], [-8.544, 1.67, 12.889], [-3.166, 1.704, 12.832], [-7.761, -5.835, 12.834], [-9.669, 4.037, 13.054], [-4.333, 4.04, 13.026], [-8.905, -3.471, 13.04], [-3.163, -1.107, 12.566], [-13.85, -1.112, 12.517], [-8.512, -1.103, 12.519], [-8.372, 5.068, 12.876], [-12.967, -2.454, 12.852], [-7.615, -2.431, 12.856], [-7.144, 0.448, 13.33], [-1.825, 0.454, 13.316], [-12.525, 0.423, 13.336], [-5.744, 1.827, 13.478], [-10.285, -5.662, 13.587], [-11.092, 1.823, 13.566], [-7.209, 5.801, 13.794], [-11.83, -1.74, 13.807], [-6.468, -1.691, 13.776], [-6.594, 1.039, 16.468], [-11.536, -2.819, 16.455], [-4.714, -1.63, 16.473], [-9.82, -5.336, 15.999], [-8.633, 3.529, 16.424], [-13.845, -0.071, 16.293], [-9.252, -0.768, 16.389], [-4.238, 3.011, 16.415], [-7.178, -3.455, 16.444], [-2.374, 0.358, 16.45], [-11.109, 1.79, 16.175], [-6.252, 5.44, 16.408], [-10.268, 0.447, 19.037], [-5.264, 4.163, 19.091], [-8.183, -2.043, 19.008], [-3.189, 1.724, 19.035], [-6.105, -4.612, 19.067], [-1.193, -0.818, 19.038], [-7.701, 2.22, 19.046], [-12.685, -1.503, 19.011], [-5.617, -0.248, 19.071], [-10.525, -4.082, 19.09], [-9.684, 4.739, 19.067], [-14.676, 1.014, 18.962], [-6.94, 1.333, 21.883], [-11.904, -2.427, 21.883], [-4.907, -1.174, 21.883], [-9.871, -4.934, 21.883], [-8.972, 3.84, 21.883], [-13.936, 0.08, 21.883], [-8.914, -1.174, 21.883], [-3.949, 2.587, 21.883], [-6.881, -3.68, 21.883], [-1.917, 0.08, 21.883], [-10.946, 1.333, 21.883], [-5.982, 5.093, 21.883], [-10.438, 0.707, 24.817], [-5.474, 4.467, 24.817], [-8.406, -1.8, 24.817], [-3.441, 1.96, 24.817], [-6.373, -4.307, 24.817], [-1.409, -0.547, 24.817], [-7.448, 1.96, 24.817], [-12.412, -1.8, 24.817], [-5.415, -0.547, 24.817], [-10.38, -4.307, 24.817], [-9.48, 4.467, 24.817], [-14.444, 0.706, 24.817]]}, "run_times": ["search of a film's placings with PET-MAD (147 atoms): 153 s on 16 vCPUs (AMD EPYC).", "r²SCAN+rVV10 relaxation of a slab, 5 runs (48 to 147 atoms): 54 to 617 s each on 16 vCPUs (AMD EPYC, Intel Xeon).", "r²SCAN+rVV10 levels of a slab (147 atoms): 79 s on 16 vCPUs (AMD EPYC)."]}